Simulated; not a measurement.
{"formula": "SnSbSe3", "space_group": "P2_1/m", "property": "phonon spectrum", "method": {"name": "harmonic phonons by finite displacements in r²SCAN+rVV10", "program": "The DFT code for the forces and phonopy 4.13 for the dynamical matrices, with our own scripts for the force constants, their interpolation and the sums", "known_error": "In our tests on crystals that r²SCAN makes metals without moments, the entropy at 298 K was typically 2% from the measured one and at worst 13% too low (13 crystals), the highest optical frequency at Γ, without any longitudinal shift, typically 4% and at worst 14% (14), and the zone's boundary wasn't tested. Those tests had phonopy's usual interpolation, and not this one, which hasn't been tested against measurement. It's least sure for the softest sound waves, which it can make too stiff or too soft, and so for the displacements, above all in layers, chains or molecules."}, "notes": ["The force constants are from frozen waves at 8 distinct wavevectors, on a superlattice that is at least 7 Å across. The softest waves were calculated again with more k-points.", "The electrons are smeared by 0.15 eV, which weakens any anomaly that comes from the Fermi surface.", "The sums over the modes are given whether or not the crystal survives to each temperature, and leave out anharmonicity, thermal expansion and the electrons' part.", "The k-points can move a metal's low modes far: in our tests a denser mesh raised one by half in one metal, and made a large imaginary one real in another.", "An instability that the Fermi surface causes between the calculated wavevectors could be missed, as could a weak one to a uniform strain.", "The Debye temperature is that of a Debye spectrum with the same mean frequency, and can lie far from the usual one, which rests on the sound waves.", "Wavevectors q are in the reciprocal axes of the conventional cell.", "The values leave out spin–orbit coupling."], "caution": "Some of these results are doubtful; see the notes after them.", "structure": {"cell": {"a": 6.93, "b": 3.993, "c": 9.661, "beta": 90.39}, "sites": [["Sn", "2e", 0.0813, 0.25, 0.1878], ["Sb", "2e", 0.4135, 0.25, 0.8027], ["Se", "2e", 0.0792, 0.25, 0.6496], ["Se", "2e", 0.4161, 0.25, 0.3517], ["Se", "2e", 0.7504, 0.25, 0.9983]], "relaxed_in": "r²SCAN+rVV10", "starting_structure": "a calculated one from the Alexandria database"}, "values": {"has_imaginary_modes": false, "highest_frequency_cm-1": 210, "optical_frequencies_at_gamma_cm-1": [33, 44, 48, 52, 58, 66, 70, 84, 89, 97, 105, 106, 106, 107, 125, 128, 131, 133, 134, 135, 136, 140, 142, 172, 187, 194, 210], "frequencies_at_zone_boundary_cm-1": {"q = (0, 0, 1/2)": [13, 16, 17, 37, 40, 45, 52, 58, 67, 72, 74, 88, 97, 104, 105, 107, 109, 127, 129, 129, 133, 135, 135, 136, 140, 142, 170, 190, 197, 209], "q = (1/2, 0, 0)": [28, 37, 38, 41, 56, 58, 58, 64, 64, 72, 78, 85, 95, 101, 102, 102, 106, 108, 122, 127, 132, 133, 133, 139, 147, 163, 180, 180, 184, 184], "q = (1/2, 0, 1/2)": [32, 41, 42, 44, 49, 54, 56, 63, 66, 76, 76, 86, 96, 100, 100, 104, 106, 108, 122, 129, 130, 131, 133, 138, 148, 161, 178, 181, 182, 187], "q = (0, 1/2, 1/2)": [41, 41, 54, 54, 69, 69, 76, 76, 81, 81, 89, 89, 92, 92, 102, 102, 109, 109, 128, 128, 136, 136, 139, 139, 148, 148, 166, 166, 171, 171], "q = (0, 1/2, 0)": [44, 44, 54, 54, 68, 68, 77, 77, 80, 80, 89, 89, 95, 95, 101, 101, 109, 109, 127, 127, 136, 136, 140, 140, 147, 147, 165, 165, 171, 171], "q = (1/2, 1/2, 1/2)": [47, 47, 58, 58, 61, 61, 72, 72, 78, 78, 85, 85, 104, 104, 108, 108, 112, 112, 125, 125, 134, 134, 134, 134, 144, 144, 169, 169, 191, 191], "q = (1/2, 1/2, 0)": [48, 48, 60, 60, 66, 66, 71, 71, 80, 80, 88, 88, 103, 103, 106, 106, 109, 109, 123, 123, 135, 135, 136, 136, 144, 144, 172, 172, 188, 188]}, "dispersion_cm-1": {"(ζ, 0, 0)": {"ζ = 0": [0, 0, 0, 33, 44, 48, 52, 58, 66, 70, 84, 89, 97, 105, 106, 106, 107, 125, 128, 131, 133, 134, 135, 137, 140, 143, 172, 187, 194, 210], "ζ = 1/4*": [15, 24, 34, 47, 47, 53, 55, 61, 67, 73, 75, 86, 98, 102, 103, 106, 112, 115, 126, 128, 132, 133, 134, 136, 144, 148, 174, 184, 189, 200], "ζ = 1/2": [28, 37, 38, 41, 56, 58, 58, 64, 64, 72, 78, 85, 95, 101, 102, 102, 106, 108, 122, 127, 132, 133, 133, 139, 147, 163, 180, 180, 184, 184]}, "(0, ζ, 0)": {"ζ = 0": [0, 0, 0, 33, 44, 48, 52, 58, 66, 70, 84, 89, 97, 105, 106, 106, 107, 125, 128, 131, 133, 134, 135, 137, 140, 143, 172, 187, 194, 210], "ζ = 1/4*": [31, 42, 52, 53, 54, 65, 69, 72, 78, 86, 86, 91, 105, 106, 112, 114, 115, 117, 122, 124, 130, 130, 134, 135, 139, 142, 165, 170, 180, 187], "ζ = 1/2": [44, 44, 54, 54, 68, 68, 77, 77, 80, 80, 89, 89, 95, 95, 101, 101, 109, 109, 127, 127, 136, 136, 140, 140, 147, 147, 165, 165, 171, 171]}, "(0, 0, ζ)": {"ζ = 0": [0, 0, 0, 33, 44, 48, 52, 58, 66, 70, 84, 89, 97, 105, 106, 106, 107, 125, 128, 131, 133, 134, 135, 137, 140, 143, 172, 187, 194, 210], "ζ = 1/4*": [11, 13, 20, 32, 42, 47, 52, 58, 66, 71, 80, 89, 98, 105, 105, 106, 108, 126, 128, 131, 133, 135, 135, 136, 141, 141, 171, 189, 196, 209], "ζ = 1/2": [13, 16, 17, 37, 40, 45, 52, 58, 67, 72, 74, 88, 97, 104, 105, 107, 109, 127, 129, 129, 133, 135, 135, 136, 140, 142, 170, 190, 197, 209]}}, "density_of_states": {"bin_width_cm-1": 20, "percent_of_modes": [0, 3, 14, 14, 12, 17, 21, 6, 8, 5, 0]}, "mean_frequency_cm-1": 106, "mean_frequency_by_element_cm-1": {"Sn": 99, "Sb": 96, "Se": 112}, "debye_temperature_of_the_mean_frequency_K": 204, "widest_gap_cm-1": 0, "zero_point_energy_meV_per_atom": 19.8, "vibrational_free_energy_meV_per_atom": {"50 K": 18, "100 K": 11, "200 K": -17, "298 K": -58, "600 K": -226, "1000 K": -509}, "vibrational_entropy_J_per_K_mol_atoms": {"50 K": 7.6, "100 K": 19.2, "200 K": 34.6, "298 K": 44.2, "600 K": 61.4, "1000 K": 74.1}, "isochoric_heat_capacity_J_per_K_mol_atoms": {"50 K": 12.6, "100 K": 20.3, "200 K": 23.6, "298 K": 24.3, "600 K": 24.8, "1000 K": 24.9}, "isochoric_specific_heat_at_298_K_J_per_g_K": 0.255, "mean_on_site_force_constant_N_per_m": {"Sn": 83, "Sb": 81, "Se": 66}, "rms_displacement_along_one_axis_at_298_K_Å": {"Sn": 0.12, "Sb": 0.117, "Se": 0.119}, "rms_displacement_along_one_axis_at_0_K_Å": {"Sn": 0.043, "Sb": 0.043, "Se": 0.048}, "rms_displacement_by_axis_at_298_K_Å": {"Sn": {"a": 0.111, "b": 0.107, "c": 0.139}, "Sb": {"a": 0.108, "b": 0.101, "c": 0.139}, "Se": {"a": 0.125, "b": 0.114, "c": 0.119}}}, "ground_state": {"method": "r²SCAN+rVV10", "program": "dft", "energy_above_hull_meV_per_atom": 45, "magnetic_order": "none"}, "notes_on_the_results": {"notes": ["For the interpolation, each force constant is shared among its pair's periodic images, with weights that fall as the seventh power of their distance, and the shares are then adjusted to meet Born and Huang's conditions of rotational invariance and zero stress. That leaves the modes at the superlattice's own wavevectors as they were calculated.", "The zone's boundary is listed only where a wave doubles the cell. The softest mode there has 71% of its kinetic energy on Se, 19% on Sn and 10% on Sb. Se moves furthest.", "The spectrum has no gap wider than 6 cm⁻¹.", "The displacements are rough, since they rest on long waves that slide layers, chains or molecules past one another.", "The dispersion's lines are in the reciprocal axes of the conventional cell, and run from Γ up to the wave that doubles the primitive cell. A point with * is interpolated, which is least sure for the lowest branches, and can make a real mode imaginary, or an imaginary one real. On a superlattice under 10 Å across, a low mode with * can be off by half or more, as one was in our test of HfVGe.", "The remaining notes are on the crystal's structure and ground state.", "Learned potentials relaxed some other structures of this formula and put them higher, and DFT didn't calculate them, so one may still be lower."]}, "run_times": {"this_property": ["r²SCAN+rVV10 single point, 94 runs: from 14 s (10 atoms, 256 k-points) to 3.8 min (20 atoms, 240 k-points) on 16 vCPUs, summing to 2.1 h.", "phonopy, phonon spectrum and thermal properties from given force constants (10 atoms): 2 s on 4 vCPUs (AMD EPYC).", "phonopy, phonon spectrum and thermal properties from given force constants (10 atoms): 2 s on 1 vCPU (Intel Xeon).", "phonopy, phonon density of states from given force constants (10 atoms): 1 s on 1 vCPU (Intel Xeon).", "phonopy, phonon dispersion from given force constants (10 atoms): 1 s on 1 vCPU (Intel Xeon).", "Together these used 34 vCPU-hours."]}}